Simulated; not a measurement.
{"formula": "Mo5Si3", "space_group": "I4/mcm", "property": "dilute substitutional solute", "of": {"solute": "Mg"}, "method": {"name": "r²SCAN supercell, relaxed in a fixed cell and corrected for its strain", "program": "dft", "known_error": "In pure non-magnetic metals, plain r²SCAN missed 22 measured heats of solution by 0.13 eV on average and up to 0.5, 32 changes of volume by 0.6 Å³ and up to 3.8, with transition metals' the worst, and 18 bindings with a vacancy by 0.07 eV and up to 0.2, and all three heats at saturation were 0.3 to 0.7 eV too high; no compound was checked."}, "notes": ["One atom of Mg took the place of one of Mo or Si in a supercell of 48 atoms that repeats every 9.6 Å, and the atoms were relaxed in the fixed cell. Each of four unlike sites was calculated.", "No site between the atoms was calculated. Each relaxation kept its starting symmetry, so a lower form with less would have been missed. Zero-point motion and the entropy of vibrations are left out.", "An element's sites are numbered in the order in which the structure lists them."], "values": {"replaces": "Mo", "site": ["Mo", "16k", 0.0768, 0.2239, 0], "heat_of_solution_from_its_element_eV": 0.63, "chemical_potential_of_the_replaced_atom_for_that_heat_from_its_element_eV": -0.31, "heat_of_solution_at_saturation_eV": 0.66, "change_of_volume_Å3_per_solute_atom": 2.3}, "structure": {"cell": {"a": 9.64, "c": 4.895}, "sites": [["Mo", "4b", 0, 0.5, 0.25], ["Mo", "16k", 0.0768, 0.2239, 0], ["Si", "4a", 0, 0, 0.25], ["Si", "8h", 0.1672, 0.6672, 0]], "relaxed_in": "r²SCAN", "starting_structure": "a measured one from the Crystallography Open Database"}, "ground_state": {"method": "r²SCAN", "program": "dft", "energy_above_hull_meV_per_atom": 0, "magnetic_order": "none"}, "notes_on_the_results": {"notes": ["Its heat of solution on Mo2 is 0.63 eV, counted from hcp Mg (space group P6_3/mmc). That is for the growth of the host that favours the solute most, with a chemical potential, counted from the element at 0 K, of −0.31 eV for Mo, in equilibrium with solid MoSi₂ from the Materials Project. It would be 0.85 eV on Mo1, 1.58 eV on Si2 and 1.77 eV on Si1, in the growth that favours each. So those differences aren't site preferences. In a growth in which the host is poorest in Mo, the Mg prefers the site of Mo2 to that of Si2 by 1.15 eV. In a growth in which the host is poorest in Si, the Mg prefers the site of Mo2 to that of Si2 by 0.83 eV. At saturation the heat on Mo2 is 0.66 eV, with chemical potentials, counted from the elements at 0 K, of −0.03 eV for Mg and −0.31 eV for Mo, in equilibrium with solid MoSi₂ from the Materials Project and solid Mg₂Si from the Materials Project. The higher that is, the less dissolves.", "Relaxing moves the nearest atoms: 6 Si by 0.02 Å outwards on average; 5 Mo by 0.02 Å outwards on average. By the cell's stress and the host's bulk modulus, each atom of Mg would swell the crystal by 2.3 Å³, or 16% of a mean atom's volume. No moment was put on the solute."]}, "run_times": {"this_property": ["Choice of a supercell: 2 s on 16 vCPUs (AMD EPYC).", "r²SCAN single point, 11 runs: from 35 s (48 atoms, 3×3×3 k-mesh, spin-polarised) to 2.4 min (48 atoms, 200 k-points) on 16 vCPUs (AMD EPYC), summing to 12 min.", "r²SCAN relaxation in a fixed cell, 8 runs (48 atoms, 3×3×3 k-mesh): from 21 s to 40 s (both of those: 4 steps) on 16 vCPUs (AMD EPYC), summing to 4.3 min.", "Together these used 4.5 vCPU-hours.", "Its runs, timed or not, include those on the perfect crystal, but not any shared ones behind its elements' energies and its competing phases."]}}